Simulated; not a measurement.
{"property": "formation energy and charge levels of a defect in a 2D semiconductor or insulator", "host": "monolayer MoTe₂ (2H)", "formula": "MoTe2", "defect": "an adatom of Si", "symbol": "Si_ad", "series": ["Adatoms on monolayer MoTe₂, with what is put in changing", "Monolayers with Si as an adatom, with the host changing"], "method": "Plane-wave PAW DFT in our DFT code, on a free-standing monolayer that repeats only in its plane, with no symmetry and no vibrations. r²SCAN+rVV10 made 121 rough relaxations in a cell of 36 sites at one k-point, from different sites, remade bonds, random moves and net spins, and from the lowest neutral shapes among 120 relaxations in the learned potential PET-MAD and in another. r²SCAN+rVV10 relaxed the lowest few at each charge in the main cell of 108 sites at Γ, and HSE06, which has no dispersion here, relaxed the lowest few of those, and each charge's shape at the next. r²SCAN+rVV10 also tried HSE06's lowest. rev-vdW-DF2 relaxed only r²SCAN+rVV10's lowest, or failing that HSE06's. Each of these three functionals has its own lattice, which is held. Forces were brought under 0.025 eV/Å. The charges from −2 to +2 were tried. The screened hybrid is a single point on HSE06's structure. It is r²SCAN with a share of exact exchange that follows the sheet's calculated screening, from 5% at short range to 100% at long range. Spin–orbit coupling is only in the values that name it, which are single points with any moment along the normal. Each listed charge's lowest state in the main cell was tested by our DFT code's search for lower electronic states. A charged cell is corrected to a lone defect by our own form of the dielectric-slab correction (after Komsa and others, Phys. Rev. X 4, 031044), with r²SCAN+rVV10's static polarisabilities and the far atoms' potentials.", "lab_check_and_known_error": "This kind missed its lab check for levels, sites and ionisation energies, and passed it for the type of doping. The levels were measured by tunnelling in Mo and W dichalcogenides on substrates, while these sheets are free, and are themselves uncertain by 0.1 to 0.35 eV. With spin–orbit shifts added, HSE06's one-electron levels missed 21 measured depths by 0.30 eV on average (14% of the gap, against a mark of 10%), mostly by being shallower, and ordered 87% of clearly different pairs rightly. Its charge transition levels missed 12 by 0.29 eV (15%), the screened hybrid's by 0.27 (14%), and both ordered only 55% rightly. HSE06 had the measured type of doping in 24 of 26 cases, and the site, shape or spin in 10 of 14, some of them measured on thicker crystals, and two hosts' ionisation energies missed by 3% on average. Before doubtful measurements were set aside those were 25 of 29, 10 of 15 and, for three hosts, 6%. No formation energy was checked against a measurement. In r²SCAN+rVV10, and mostly in Mo and W dichalcogenides, a cell about twice as large moved formation energies and levels by 0.02 eV on average (under 1% of the mean energy or gap), though a shallow carrier's can move by 0.2. In that functional VASP repeated 49 formation energies to 0.02 eV on average (0.7% of their mean size), and 99 levels to under 0.01 eV (0.3% of the gap). In 59 cases from across this kind, a search with three times the starts found an HSE06 state that was over 0.1 eV lower (4% of a typical gap) at 10 of 195 charges, by up to 0.85 eV, though at none in a Mo or W dichalcogenide.", "definitions": "A defect counts as named while its guests stay near their sites and no other atom leaves its own by most of a bond. Other defects of the same atoms, such as swaps, weren't searched in full. Charge transition levels are thermodynamic, between the lowest shapes and spins found at each charge, and include the weakly screened energy of charging a sheet in vacuum. Of the band gaps, only the screened hybrid's and G₀W₀'s have that energy too, so a level just beyond another method's edge (a negative depth) can be inside a free sheet's gap. The screened hybrid's depths can be a few tenths of an eV too large, as its gap is mostly wider than G₀W₀'s and lacks spin–orbit coupling. A substrate or a dielectric would narrow the gap, and make donors and acceptors shallower. A carrier spreads over the cell if its mean weight on the outer half of the atoms is over 60% of that on all. A charge that is only such a carrier isn't counted, and a method that doesn't hold a charge has no value for its levels. A defect that is positive at mid-gap acts as a donor, and one that is negative as an acceptor, while a neutral one may still be a deep trap. There two charges are given where a level lies within 0.1 eV, and a neutral defect's spread carrier counts as given up. The screening length is 2π times the in-plane polarisability. One-electron levels are Kohn–Sham eigenvalues above that method's valence band, aligned by the far atoms with no charge correction. They're among the ten bands on either side of the last filled one, less those that spread over the cell. Without spin or spin–orbit coupling each holds two electrons. HSE06's solid reservoirs have r²SCAN+rVV10's cells, which are scaled to its own minimum unless they hold layers, chains or molecules. In a limit that is rich in one of the host's elements, the monolayer sets the other's, and no further compound is considered. A method in which the monolayer is unstable against its elements has no such limits. Heights count from the bent sheet, and nearest atoms are in Å from the defect's middle, with z along the normal. Moments are Hirshfeld's. A small v is a vacancy.", "notes": ["In HSE06 neutral Si_ad is metastable, since a separate search found the same atom 2.53 eV lower inside the layer. No barrier between them was calculated.", "Si_ad(+1) has opposed moments in HSE06, which favours them, so it may be a broken-symmetry stand-in for the true spin state. Its largest moment is 0.7 μB there, and 0.3 in r²SCAN+rVV10.", "Si_ad(-1) has opposed moments in HSE06, which favours them, so it may be a broken-symmetry stand-in for the true spin state. Its largest moment is 0.8 μB there, and 0.7 in r²SCAN+rVV10.", "Si_ad(-2) has another spin within 0.05 eV in HSE06, so its spin is undecided.", "Si_ad(-2) has opposed moments in HSE06, which favours them, so it may be a broken-symmetry stand-in for the true spin state. Its largest moment is 0.8 μB there, and 0.7 in r²SCAN+rVV10.", "In the screened hybrid the charge -1 is stable over less than 0.15 eV, which is within the method's error."], "host_values": {"lattice_constants_Å": {"HSE06": [3.512], "r²SCAN+rVV10": [3.54], "rev-vdW-DF2": [3.538]}, "bonds_in_HSE06_Å": {"Mo–Te": [2.7]}, "band_gap_eV": {"HSE06": 1.57, "screened hybrid": 1.9, "r²SCAN+rVV10": 1.17, "rev-vdW-DF2": 1.11, "r²SCAN+rVV10 with spin–orbit coupling": 1.04, "G₀W₀ from r²SCAN, on HSE06's structure": 1.67}, "valence_band_from_the_vacuum_eV": {"HSE06": -5.22, "screened hybrid": -5.4, "r²SCAN+rVV10": -5.08, "rev-vdW-DF2": -5.08, "r²SCAN+rVV10 with spin–orbit coupling": -4.95}, "static_screening_length_in_r²SCAN+rVV10_Å": 67.6, "carriers_trapped_by_the_perfect_sheet": {"about": "In the same cells and methods, the sheet with no defect was searched for a pair of holes or of electrons that traps itself, from joined atoms and broken bonds, and in HSE06 for a single carrier, from a few distortions. A positive depth means that they are lower trapped than in the band, and a negative one that the state is metastable. No barrier to trapping was calculated, and none of this was checked against a measurement.", "states": [{"carriers": "an electron", "structure_in_HSE06": "No bond is made or broken. The largest moment is 0.78 μB, on Mo.", "transition": "(0/-1)", "below_the_conduction_band_eV": {"HSE06": -0.06, "screened hybrid": 0.02}}, {"carriers": "two electrons", "structure_in_HSE06": "No bond is made or broken. The largest moment is 0.80 μB, on Mo.", "transition": "(0/-2)", "below_the_conduction_band_eV": {"HSE06": -0.33, "screened hybrid": -0.24}}]}, "formation_energy_eV_per_formula_unit": {"HSE06": -1.0, "r²SCAN+rVV10": -0.66, "rev-vdW-DF2": -0.53}}, "formation_energy_when_neutral_eV": {"from diamond-structure Si": {"HSE06": 3.46, "r²SCAN+rVV10": 3.41, "rev-vdW-DF2": 3.26}}, "energy_released_as_the_free_neutral_atom_joins_the_sheet_eV": {"HSE06": 1.12, "r²SCAN+rVV10": 1.4, "rev-vdW-DF2": 1.37}, "charge_with_the_Fermi_level_at_mid_gap": {"HSE06": "+1 or 0", "screened hybrid": "0", "r²SCAN+rVV10": "+1 or 0", "rev-vdW-DF2": "+1 or 0"}, "charges_stable_within_the_gap": {"HSE06": [2, 1, 0, -1], "screened hybrid": [2, 1, 0, -1]}, "charge_transition_levels": [{"transition": "(+2/+1)", "from_the_vacuum_eV": {"HSE06": -4.94, "screened hybrid": -4.92, "r²SCAN+rVV10": -5.0, "rev-vdW-DF2": -5.04, "r²SCAN+rVV10 with spin–orbit coupling": -4.99}, "above_the_valence_band_eV": {"HSE06": 0.28, "screened hybrid": 0.47, "r²SCAN+rVV10": 0.07, "rev-vdW-DF2": 0.04, "r²SCAN+rVV10 with spin–orbit coupling": -0.04}, "below_the_conduction_band_eV": {"HSE06": 1.29, "screened hybrid": 1.43, "r²SCAN+rVV10": 1.1, "rev-vdW-DF2": 1.07, "r²SCAN+rVV10 with spin–orbit coupling": 1.08}}, {"transition": "(+1/0)", "from_the_vacuum_eV": {"HSE06": -4.46, "screened hybrid": -4.56, "r²SCAN+rVV10": -4.51, "rev-vdW-DF2": -4.49, "r²SCAN+rVV10 with spin–orbit coupling": -4.5}, "above_the_valence_band_eV": {"HSE06": 0.75, "screened hybrid": 0.83, "r²SCAN+rVV10": 0.57, "rev-vdW-DF2": 0.59, "r²SCAN+rVV10 with spin–orbit coupling": 0.45}, "below_the_conduction_band_eV": {"HSE06": 0.81, "screened hybrid": 1.07, "r²SCAN+rVV10": 0.61, "rev-vdW-DF2": 0.52, "r²SCAN+rVV10 with spin–orbit coupling": 0.59}}, {"transition": "(0/-1)", "caution": "Some of these results are doubtful; see the notes after them.", "from_the_vacuum_eV": {"HSE06": -3.9, "screened hybrid": -3.6, "r²SCAN+rVV10": -3.73, "rev-vdW-DF2": -3.68, "r²SCAN+rVV10 with spin–orbit coupling": -3.71}, "above_the_valence_band_eV": {"HSE06": 1.32, "screened hybrid": 1.8, "r²SCAN+rVV10": 1.34, "rev-vdW-DF2": 1.4, "r²SCAN+rVV10 with spin–orbit coupling": 1.23}, "below_the_conduction_band_eV": {"HSE06": 0.25, "screened hybrid": 0.11, "r²SCAN+rVV10": -0.17, "rev-vdW-DF2": -0.29, "r²SCAN+rVV10 with spin–orbit coupling": -0.19}, "notes_on_the_results": {"caution": ["In the screened hybrid the perfect sheet's own level for trapped electrons is deeper than this one or within 0.2 eV of it, so in this step the defect holds them little better, if at all."]}}, {"transition": "(-1/-2)", "from_the_vacuum_eV": {"HSE06": -3.37, "screened hybrid": -3.31, "r²SCAN+rVV10": -3.34, "rev-vdW-DF2": -3.33, "r²SCAN+rVV10 with spin–orbit coupling": -3.33}, "above_the_valence_band_eV": {"HSE06": 1.85, "screened hybrid": 2.09, "r²SCAN+rVV10": 1.73, "rev-vdW-DF2": 1.75, "r²SCAN+rVV10 with spin–orbit coupling": 1.62}, "below_the_conduction_band_eV": {"HSE06": -0.28, "screened hybrid": -0.19, "r²SCAN+rVV10": -0.56, "rev-vdW-DF2": -0.64, "r²SCAN+rVV10 with spin–orbit coupling": -0.58}, "notes_on_the_results": {"caution": ["In HSE06 and the screened hybrid the perfect sheet's own level for trapped electrons is deeper than this one or within 0.2 eV of it, so in this step the defect holds them little better, if at all."]}}], "agreement_of_the_methods": "HSE06, r²SCAN+rVV10 and rev-vdW-DF2 agree on the sign of the formation energy from the elements, and span 0.20 eV, or 6% of the largest. HSE06, screened hybrid, r²SCAN+rVV10 and rev-vdW-DF2 agree on its charge at mid-gap, though a level lies close to there. From the vacuum, the 4 functionals' (+2/+1) levels span 0.12 eV, or 8% of HSE06's gap. From the vacuum, the 4 functionals' (+1/0) levels span 0.10 eV, or 6% of HSE06's gap. From the vacuum, the 4 functionals' (0/-1) levels span 0.30 eV, or 19% of HSE06's gap. From the vacuum, the 4 functionals' (-1/-2) levels span 0.06 eV, or 4% of HSE06's gap.", "states": [{"charge": 2, "method": "HSE06", "net_spin_μB": 0, "structure": "One Si lies 1.40 Å beyond the sheet's outer plane of atoms, in line with a site of Mo along the normal, with 3 Te at 2.61 Å and 1 Mo at 3.04 Å.", "Bader_charges_e": ["Si +0.59"], "one_electron_levels_in_the_gap_eV": {"HSE06": ["1.30 (×2): empty, 53% on Mo, 31% on Te, 16% on Si", "1.41: empty, 83% on Mo, 16% on Te"], "r²SCAN+rVV10 with spin–orbit coupling": ["0.81 (×4): empty", "0.90 (×2): empty"]}, "charge_correction_eV": 2.65, "nearest_atoms": ["Si 0.00 0.00 3.29", "Te 0.00 2.21 1.91", "Te 1.92 -1.11 1.91", "Te -1.92 -1.11 1.91", "Mo 0.00 0.00 0.26"]}, {"charge": 1, "method": "HSE06", "net_spin_μB": 1, "structure": "One Si lies 1.41 Å beyond the sheet's outer plane of atoms, in line with a site of Mo along the normal, with 3 Te at 2.58 and 2.63 (×2) Å and 1 Mo at 3.05 Å.", "largest_moments_μB": ["Mo 0.68", "Mo 0.68", "Mo -0.38", "Si 0.13", "Mo -0.10", "Mo -0.10", "Mo -0.09"], "Bader_charges_e": ["Si +0.51"], "one_electron_levels_in_the_gap_eV": {"HSE06": ["0.56: up, filled, 57% on Mo, 30% on Te, 12% on Si", "1.42: up, empty, 58% on Mo, 30% on Te, 12% on Si", "1.47: up, empty, 79% on Mo, 18% on Te", "1.44 (×2): down, empty, 57% on Mo, 31% on Te, 12% on Si", "1.47: down, empty, 77% on Mo, 20% on Te"], "r²SCAN+rVV10 with spin–orbit coupling": ["0.60: filled", "0.98 (×3): empty", "1.02 (×2): empty"]}, "charge_correction_eV": 0.68, "nearest_atoms": ["Si 0.00 0.00 3.30", "Te -1.86 -1.07 1.88", "Te 1.98 -1.07 1.94", "Te 0.07 2.25 1.94", "Mo 0.07 0.04 0.25"], "next_states_found": [{"higher_by_eV": {"HSE06": 0.04}, "net_spin_μB": 1, "structure": "One Si lies 1.51 Å beyond the sheet's outer plane of atoms, in line with a site of Mo along the normal, with 3 Te at 2.58 (×2) and 2.81 Å and 1 Mo at 3.17 Å."}]}, {"charge": 0, "method": "HSE06", "net_spin_μB": 2, "structure": "One Si lies 2.47 Å beyond the sheet's outer plane of atoms, in line with a site of Te along the normal, with 1 Te at 2.55 Å.", "largest_moments_μB": ["Si 1.35", "Mo 0.20", "Mo 0.20", "Mo 0.20", "Te 0.12", "Mo -0.11", "Mo -0.11"], "Bader_charges_e": ["Si +0.15"], "one_electron_levels_in_the_gap_eV": {"HSE06": ["0.28 (×2): up, filled, 61% on Si, 22% on Mo, 18% on Te"], "r²SCAN+rVV10 with spin–orbit coupling": ["0.14: filled", "0.17: filled"]}, "nearest_atoms": ["Si 0.00 0.00 4.25", "Te -0.02 -0.01 1.71", "Te 3.50 -0.01 1.80", "Te 1.74 3.03 1.80", "Te 1.73 -3.06 1.80", "Te -1.79 3.03 1.80", "Te -1.78 -3.06 1.80", "Te -3.54 -0.01 1.80"], "next_states_found": [{"higher_by_eV": {"HSE06": 0.03}, "net_spin_μB": 2, "structure": "One Si lies 1.30 Å beyond the sheet's outer plane of atoms, in line with a site of Mo along the normal, with 3 Te at 2.60 (×2) and 2.64 Å and 1 Mo at 2.95 Å. Its moments are opposed (a broken-symmetry state), so this isn't a true gap between multiplets."}, {"higher_by_eV": {"HSE06": 0.19}, "net_spin_μB": 0, "structure": "One Si lies 2.46 Å beyond the sheet's outer plane of atoms, in line with a site of Te along the normal, with 1 Te at 2.54 Å. Its moments are opposed (a broken-symmetry state), so this isn't a true gap between multiplets."}]}, {"charge": -1, "method": "HSE06", "net_spin_μB": 1, "structure": "One Si lies 1.27 Å beyond the sheet's outer plane of atoms, in line with a site of Mo along the normal, with 3 Te at 2.60 (×2) and 2.63 Å and 1 Mo at 2.91 Å. Of the host's atoms, these have drawn together: Mo–Mo from 3.51 to 3.08 Å.", "largest_moments_μB": ["Mo 0.78", "Mo 0.78", "Mo -0.69", "Mo -0.67", "Mo 0.65", "Mo 0.64", "Mo -0.45"], "Bader_charges_e": ["Si +0.46"], "one_electron_levels_in_the_gap_eV": {"HSE06": ["0.36: up, filled, 66% on Mo, 33% on Te", "0.42: up, filled, 73% on Mo, 27% on Te", "1.52: up, empty, 67% on Mo, 25% on Te, 7% on Si", "0.13: down, filled, 67% on Mo, 32% on Te", "0.21: down, filled, 68% on Mo, 32% on Te", "0.69: down, filled, 71% on Mo, 27% on Te", "1.50 (×2): down, empty, 59% on Mo, 36% on Te, 5% on Si", "1.53: down, empty, 73% on Mo, 27% on Te"], "r²SCAN+rVV10 with spin–orbit coupling": ["0.03: filled", "0.14: filled", "0.45: filled", "0.48: filled", "0.62: filled", "1.01: empty"]}, "charge_correction_eV": 0.61, "nearest_atoms": ["Si 0.00 0.00 3.17", "Te 0.04 2.23 1.83", "Te -1.91 -1.15 1.83", "Te 1.99 -1.15 1.89", "Mo 0.07 -0.04 0.26"], "next_states_found": [{"higher_by_eV": {"HSE06": 0.15}, "net_spin_μB": 1, "structure": "One Si lies 1.29 Å beyond the sheet's outer plane of atoms, in line with a site of Mo along the normal, with 3 Te at 2.58, 2.60 and 2.62 Å and 1 Mo at 2.92 Å. Its moments are opposed (a broken-symmetry state), so this isn't a true gap between multiplets."}, {"higher_by_eV": {"HSE06": 0.2}, "net_spin_μB": 3, "structure": "One Si lies 1.26 Å beyond the sheet's outer plane of atoms, in line with a site of Mo along the normal, with 3 Te at 2.58, 2.60 and 2.62 Å and 1 Mo at 2.87 Å."}]}, {"charge": -2, "method": "HSE06", "net_spin_μB": 0, "structure": "One Si lies 1.24 Å beyond the sheet's outer plane of atoms, in line with a site of Mo along the normal, with 3 Te at 2.61 Å and 1 Mo at 2.87 Å. Of the host's atoms, these have drawn together: Mo–Mo from 3.51 to 3.08 Å.", "largest_moments_μB": ["Mo 0.80", "Mo 0.80", "Mo -0.79", "Mo -0.78", "Mo 0.71", "Mo 0.68", "Mo -0.67"], "Bader_charges_e": ["Si +0.41"], "one_electron_levels_in_the_gap_eV": {"HSE06": ["0.13: up, filled, 66% on Mo, 33% on Te", "0.22: up, filled, 68% on Mo, 32% on Te", "0.48: up, filled, 68% on Mo, 32% on Te", "0.68: up, filled, 70% on Mo, 28% on Te", "1.52 (×2): up, empty, 65% on Mo, 32% on Te", "0.19: down, filled, 68% on Mo, 31% on Te", "0.38: down, filled, 66% on Mo, 34% on Te", "0.43: down, filled, 73% on Mo, 27% on Te", "1.48: down, empty, 70% on Mo, 27% on Te"], "r²SCAN+rVV10 with spin–orbit coupling": ["0.05: filled", "0.11: filled", "0.16: filled", "0.47 (×2): filled", "0.53: filled", "0.60: filled", "0.99: empty"]}, "charge_correction_eV": 2.55, "nearest_atoms": ["Si 0.00 0.00 3.13", "Te 1.95 -1.14 1.82", "Te -0.01 2.27 1.83", "Te -1.97 -1.13 1.83", "Mo -0.01 0.01 0.26"], "next_states_found": [{"higher_by_eV": {"HSE06": 0.04}, "net_spin_μB": 2, "structure": "One Si lies 1.24 Å beyond the sheet's outer plane of atoms, in line with a site of Mo along the normal, with 3 Te at 2.60 (×2) and 2.63 Å and 1 Mo at 2.87 Å. Of the host's atoms, these have drawn together: Mo–Mo from 3.51 to 3.14 Å and Mo–Mo from 3.51 to 3.15 Å. Its moments are opposed (a broken-symmetry state), so this isn't a true gap between multiplets."}, {"higher_by_eV": {"HSE06": 0.35}, "net_spin_μB": 2, "structure": "One Si lies 1.26 Å beyond the sheet's outer plane of atoms, in line with a site of Mo along the normal, with 3 Te at 2.58 (×2) and 2.63 Å and 1 Mo at 2.89 Å. Its moments are opposed (a broken-symmetry state), so this isn't a true gap between multiplets."}]}], "lowest_neutral_shapes_of_the_search": [{"method": "r²SCAN+rVV10, roughly, in the small cell", "above_the_lowest_eV": 0.0, "net_spin_μB": 2, "structure": "One Si lies 2.47 Å beyond the sheet's outer plane of atoms, in line with a site of Te along the normal, with 1 Te at 2.54 Å."}, {"method": "r²SCAN+rVV10, roughly, in the small cell", "above_the_lowest_eV": 0.21, "net_spin_μB": 2, "structure": "One Si lies 1.38 Å beyond the sheet's outer plane of atoms, in line with a site of Mo along the normal, with 3 Te at 2.56 and 2.66 (×2) Å and 1 Mo at 3.04 Å."}, {"method": "r²SCAN+rVV10, roughly, in the small cell", "above_the_lowest_eV": 0.26, "net_spin_μB": 0, "structure": "One Si lies 1.97 Å beyond the sheet's outer plane of atoms, bridging two atoms, with 2 Te at 2.63 Å."}, {"method": "r²SCAN+rVV10, roughly, in the small cell", "above_the_lowest_eV": 0.31, "net_spin_μB": 0, "structure": "One Si lies 1.71 Å beyond the sheet's outer plane of atoms, bridging two atoms, with 2 Te at 2.55 and 2.63 Å."}], "run_times": ["r²SCAN+rVV10 single point in our DFT code (36 atoms): 14 s on 4 vCPUs (AMD EPYC).", "r²SCAN+rVV10 rough relaxations of the search, up to eight in turn, in our DFT code, 22 runs (37 atoms): 193 to 4,129 s each on 4 vCPUs (AMD EPYC, Intel Xeon).", "relaxations with a learned potential, and not DFT (37 atoms): 13 s on one shared H100.", "relaxations with the learned potential PET-MAD, and not DFT (37 atoms): 136 s on 16 vCPUs (AMD EPYC).", "r²SCAN+rVV10 single point in our DFT code, 7 runs (108 to 109 atoms): 43 to 203 s each on 16 vCPUs (AMD EPYC, Intel Xeon).", "r²SCAN+rVV10 relaxation in our DFT code, 16 runs (109 atoms): 75 to 423 s each on 16 vCPUs (AMD EPYC, Intel Xeon).", "HSE06 single point in our DFT code (108 atoms): 14 s on one H100.", "HSE06 relaxation in our DFT code, 12 runs (109 atoms): 11 to 58 s each on one H200.", "HSE06 relaxation in our DFT code, 6 runs (109 atoms): 20 to 63 s each on one H100.", "HSE06 relaxation in our DFT code, 3 runs (109 atoms): 862 to 3,665 s each on 16 vCPUs (Intel Xeon).", "HSE06 search for a lower electronic state in our DFT code, 3 runs (109 atoms): 40 to 56 s each on one H200.", "r²SCAN+rVV10 search for a lower electronic state in our DFT code, 7 runs (109 atoms): 306 to 848 s each on 16 vCPUs (AMD EPYC, Intel Xeon).", "screened hybrid single point in our DFT code (108 atoms): 31 s on one H200.", "screened hybrid single point with a search for a lower electronic state in our DFT code, 3 runs (109 atoms): 47 to 136 s each on one H200.", "rev-vdW-DF2 single point in our DFT code (108 atoms): 26 s on 16 vCPUs (AMD EPYC).", "rev-vdW-DF2 relaxation with a search for a lower electronic state in our DFT code, 5 runs (109 atoms): 75 to 1,215 s each on 16 vCPUs (AMD EPYC, Intel Xeon).", "r²SCAN+rVV10 spin–orbit single point in our DFT code (108 atoms): 15 s on one H200.", "r²SCAN+rVV10 spin–orbit single point with a search for a lower electronic state in our DFT code, 3 runs (109 atoms): 20 to 52 s each on one H200.", "HSE06 search for a lower electronic state in our DFT code, 2 runs (109 atoms): 1,078 to 1,854 s each on 32 vCPUs (AMD EPYC, Intel Xeon).", "screened hybrid single point with a search for a lower electronic state in our DFT code, 2 runs (109 atoms): 144 to 161 s each on one H100.", "r²SCAN+rVV10 spin–orbit single point with a search for a lower electronic state in our DFT code, 2 runs (109 atoms): 62 to 80 s each on one H100.", "HSE06 search for a lower electronic state in our DFT code (109 atoms): 66 s on one H100."]}